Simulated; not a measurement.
{"formula": "AgFeF5", "space_group": "C2/c", "property": "altermagnetism and spin splitting", "method": {"name": "r²SCAN+U (U = 2.5 eV on Fe)", "program": "dft", "known_error": "Its classing of a given order agreed with a second analysis for all 137 antiferromagnets in our tests, and r²SCAN overstated the largest splitting by 40% in the one metal that we set against photoemission (Yang et al., arXiv:2405.12575)."}, "notes": ["In the calculated order, spins are opposed in all of the Ag–Fe pairs at 3.66 Å and in all of the Ag–Ag pairs at 3.84 Å. The real crystal's pattern can be another.", "A mean splitting is over a k-mesh with points where symmetry allows no splitting, which in our tests made it typically 5% too low, and can hide most of a small one.", "The remaining notes are on the crystal's structure and ground state.", "r²SCAN+U can choose the wrong magnetic order, or give one to a crystal that really has none."], "caution": "The crystal's structure or ground state is in some doubt; see the notes after the results.", "values": {"is_altermagnet": true, "largest_spin_moment_within_a_sphere_μB": 4.01, "wave_type": "d", "mean_splitting_in_the_top_1_eV_of_filled_states_eV": 0.015, "mean_splitting_in_the_bottom_1_eV_of_empty_states_eV": 0.024, "largest_splitting_in_those_filled_states_eV": 0.086, "is_clearly_below_other_sorts_of_order": true, "best_other_order_less_best_altermagnet_meV_per_magnetic_atom": 11}, "structure": {"cell": {"a": 7.322, "b": 7.829, "c": 7.677, "beta": 115.61}, "sites": [["Ag", "4a", 0, 0, 0], ["Fe", "4b", 0, 0.5, 0], ["F", "4e", 0, 0.4649, 0.25], ["F", "8f", 0.0289, 0.2608, 0.9776], ["F", "8f", 0.2086, 0.0273, 0.3774]], "relaxed_in": "r²SCAN+U (U = 2.5 eV on Fe)", "starting_structure": "a calculated one, made by putting other elements into a structure from the Materials Project or the Crystallography Open Database and relaxing it with the learned potential PET-OMat"}, "ground_state": {"method": "r²SCAN+U", "program": "dft", "energy_above_hull_meV_per_atom": 19, "magnetic_order": "antiferromagnetic"}, "notes_on_the_results": {"notes": ["It is an altermagnet, of d-wave type. No translation or inversion takes one spin's atoms to the other's, but a twofold rotation does. So the two spins' bands are split, with a sign that changes across two surfaces through Γ. Of the orders that were searched, the best that isn't an altermagnet lies 23 meV per Ag or Fe atom higher. That compares the best order of each sort on the structure and k-points of the search's rougher runs, and so leaves out what each gains by relaxing. An order that alternates from cell to cell is no altermagnet. For each of the 5 distinct ways to double the cell, the one that is most like this order was also run, with no atom moved from this order's own relaxed structure. The lowest of those, which alternates across the (001) planes, lies 11 meV per Ag or Fe atom higher. The energy that is given for the best other order counts the lowest of the doubled cells too.", "The splittings leave out spin–orbit coupling, and are between each band and the same band of the other spin at its k-point. The largest splitting found in the top 1 eV of the filled states is 0.086 eV, between −0.09 and 0.00 eV from the valence top, at the zone-boundary point k = (0.5, 0.5, 0). Bands are paired in order of energy, which understates a splitting where they cross. Here k is in the reciprocal axes of the conventional cell.", "The remaining notes are on the crystal's structure and ground state.", "The crystal has moments on Ag, which has no U, and in our tests on such compounds the gap in r²SCAN+U was typically a third of HSE06's."]}, "run_times": {"this_property": ["r²SCAN+U single point, 6 runs (spin-polarised): from 13 s (14 atoms, 128 k-points) to 34 s (28 atoms, 64 k-points) on 16 vCPUs (AMD EPYC), summing to 2.6 min."]}}